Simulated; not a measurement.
{"formula": "La2Rh3PdAs4", "space_group": "P-4m2", "property": "orbital make-up of the electronic states", "method": {"name": "r²SCAN, with Löwdin's projections of the states", "program": "our DFT code", "known_error": "In our tests on 61 crystals, our DFT code and VASP agreed within 0.05 eV on a centre and 1 point on a share nine times in ten, but another choice of orbitals often changes a share by 10 to 60% of itself, and typically moves a centre by 0.1 eV, or by 0.3 for an early metal's d and 0.7 for a metal's p."}, "notes": ["Our DFT code projects the states on free atoms' orbitals, made orthogonal by Löwdin's method, and our own script averages over energy, so counts and shares are approximate.", "A shell's centre is the mean energy of the middle 80% of its filled states, over all its element's atoms, and its marks are the means around their 10% and 90% points. Its count includes its share of the bonds, so a formally empty shell has one too.", "Energies are from the Fermi level, and states are counted down to −12 eV, or −17 for La 5d, As 4s and As 4p. A shell may have gaps between its marks, so its centre is a mean and needn't be a level. Weight in a distant band can pull a mark far out, and the centre too.", "Densities of states are of both spins, and are converged to about 5%, except beside narrow peaks and in dips. Those at the Fermi level are averaged over about 0.1 eV, so beside a steep edge they take in its tail.", "The rest of the states lies in shells that aren't named, such as most elements' outer s, or in no orbital, as between the atoms. Most metals' empty p shells aren't projected on, so their neighbours' counts and shares take in part of that weight.", "The d shell of La is wide enough to take in part of the neighbours' states, so its weight in the filled states and at the Fermi level can be too high.", "The f shell of La is empty in the free atom, so its count is mixed in from other states, and its weight in the filled states and at the Fermi level depends much on the projection."], "caution": "The crystal's structure or ground state is in some doubt; see the notes after the results.", "values": {"filled_shells": {"La 5d": {"electrons_per_atom": 2.2, "centre_eV": -2.72, "lower_mark_eV": null, "upper_mark_eV": -0.4}, "La 4f": {"electrons_per_atom": 0.2, "centre_eV": -1.93, "lower_mark_eV": -5.3, "upper_mark_eV": -0.2}, "Rh 4d": {"electrons_per_atom": 8.3, "centre_eV": -2.83, "lower_mark_eV": -5.2, "upper_mark_eV": -1.0}, "Pd 4d": {"electrons_per_atom": 9.2, "centre_eV": -3.41, "lower_mark_eV": -5.1, "upper_mark_eV": -1.6}, "As 4s": {"electrons_per_atom": 1.5, "centre_eV": -11.76, "lower_mark_eV": -12.6, "upper_mark_eV": -7.1}, "As 4p": {"electrons_per_atom": 3.4, "centre_eV": -4.04, "lower_mark_eV": -6.0, "upper_mark_eV": -0.9}}, "states_at_the_fermi_level_per_eV_per_atom": 0.55, "mean_states_per_eV_per_atom_in_ranges_from_the_fermi_level": {"−1.5 to 0 eV": 0.65, "−0.3 to 0 eV": 0.65, "0 to 0.3 eV": 0.53, "0 to 1.5 eV": 0.38}, "shares_at_the_fermi_level_percent": {"Rh 4d": 37, "As 4p": 25, "La 5d": 17, "Pd 4d": 8, "La 4f": 4, "As 4s": 3, "the rest": 5}, "states_at_the_fermi_level_per_eV_per_atom_of_its_element": {"La 5d": 0.48, "La 4f": 0.1, "Rh 4d": 0.68, "Pd 4d": 0.47, "As 4s": 0.043, "As 4p": 0.35}}, "structure": {"cell": {"a": 4.389, "c": 9.805}, "sites": [["La", "2g", 0, 0.5, 0.2542], ["Rh", "1a", 0, 0, 0], ["Rh", "2g", 0, 0.5, 0.6127], ["Pd", "1b", 0.5, 0.5, 0], ["As", "1c", 0.5, 0.5, 0.5], ["As", "1d", 0, 0, 0.5], ["As", "2g", 0, 0.5, 0.8636]], "relaxed_in": "r²SCAN", "starting_structure": "a calculated one from the Alexandria database"}, "ground_state": {"method": "r²SCAN", "program": "our DFT code", "energy_above_hull_meV_per_atom": 18, "magnetic_order": "ferromagnetic", "kind_of_order_is_decided_in_this_method": false}, "notes_on_the_results": {"notes": ["Part of La 5d lies far down, among the s bands, which pull its lower mark down to −8.8 eV, so that isn't given as a value.", "Within 1.5 eV of the Fermi level the density of states, per eV and atom and averaged over about 0.1 eV, is highest (0.90) at the lower end of that range. Within 1.5 eV of the Fermi level it is lowest (0.28) at +1.05 eV.", "The remaining notes are on the crystal's structure and ground state.", "The magnetic order is undecided, since the lowest states are too close to rank with confidence. DFT often gives a metal weak moments that the real one lacks, so this one's may not be real."]}, "run_times": {"this_property": ["Our DFT code, r²SCAN single point with density of states (10 atoms, 256 k-points, 1,575-point k-mesh for the density of states, spin-polarised): 93 s on 16 vCPUs (AMD EPYC)."]}}